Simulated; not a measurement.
{"material": "amorphous B₅₈Si₂₄Y₁₈ oxide", "nominal_atomic_percent": {"B": 22.14, "O": 61.83, "Si": 9.16, "Y": 6.87}, "how_its_cells_were_made": "The learned potential PET-MAD-S 1.6 cooled 6 melts of about 100 atoms (starting temperature 3900 to 4300 K) at 110 to 120 K/ps, with its pressure corrected to DFT's, to 45% of their starting temperature, and then to 300 K in a few ps. VASP, in r²SCAN+rVV10 without spin, then relaxed each glass's atoms and volume at 0 K. Springs kept the hot anions from pairing. So fast a quench leaves more disorder than a real glass has, and the composition may really crystallise or unmix.", "caution": "Some of these results are doubtful; see the notes after them.", "cells": 6, "density": {"method": "The volume that VASP's r²SCAN+rVV10 gave after the learned potential's quench.", "known_error": "It was 4% from the measured density (root mean square) in 45 oxide glasses and dense films.", "g_per_cm3": 2.86}, "thermal_conductivity": {"method": "Calculated by the harmonic theory of Allen and Feldman, in r²SCAN+rVV10 without spin, by our plane-wave PAW DFT code. That relaxed each cell's atoms again at its volume, to 0.003 eV/Å, and found its force constants by perturbation theory, at 500 eV and Γ. They were interpolated to 4×4×4 wavevectors, with the long-ranged forces of the Born charges. A mode's diffusivity sums its couplings to the others by the heat flux, and we gave that sum's delta function a Gaussian's standard deviation of 1.6 to 1.7 meV, which is four spacings of the lower half of the modes. The modes have Bose–Einstein statistics, and the structure is frozen at every temperature. Anharmonicity, the long free paths of sound waves, any electrons' heat and a film's interfaces are left out.", "known_error": "It usually reads low, and it failed its check on films. For about 55 bulk oxide glasses at room temperature, it gave a median 0.8 of the measured value, and 0.65 to 1.1 for eight in ten. About a quarter of those were measured as diffusivities, which we multiplied by our own heat capacities. For 19 oxide and nitride films the median was 0.8 too, but that range was 0.5 to 1.6, and it predicted the changes between one laboratory's films no better than assuming none. In–Zn and In–Ga–Zn oxides read 0.45 to 0.75, and no oxide of Hf or Zr could be checked. Other temperatures are nearly unchecked, and the cold values can be much lower still, as Si₃N₄'s was at 100 K.", "numerical_tests": "In tests on three to fourteen oxide cells each, other k-points, a higher cutoff or HSE06 moved the value at 300 K by under 2%. Twice the atoms moved Al₂O₃'s by 2%, and SiO₂'s by −1 ± 8%. VASP's force constants, with our own sum, agreed within 3% in two cells.", "at_300_k_w_per_m_k": 0.675, "its_standard_error_over_the_cells": 0.01, "by_cell_at_300_k_w_per_m_k": {"1": 0.68, "2": 0.715, "3": 0.703, "4": 0.621, "5": 0.651, "6": 0.678}, "thermal_diffusivity_at_300_k_mm2_per_s": 0.346, "by_temperature_w_per_m_k": {"100 K": 0.359, "150 K": 0.478, "200 K": 0.562, "250 K": 0.625, "300 K": 0.675, "400 K": 0.747, "500 K": 0.797, "600 K": 0.832}}, "minimum_thermal_conductivity": {"method": "Cahill and Pohl's formula, for comparison, with the speeds of sound from Voigt's averages of VASP's r²SCAN+rVV10 elastic constants. For those a learned potential proposed how the ions follow a strain.", "known_error": "For about 75 oxides and nitrides, the value at 300 K was a median 1.0 times the measured one, and 0.7 to 1.6 for eight in ten. Such cells' Young's moduli average about a fifth under the measured ones, so the speeds are probably a tenth low.", "longitudinal_and_transverse_speeds_km_per_s": [5.43, 3.11], "at_300_k_w_per_m_k": 1.1, "at_high_temperature_w_per_m_k": 1.2}, "thermodynamics": {"method": "Our harmonic sums over the same r²SCAN+rVV10 modes of our DFT code, at constant volume.", "known_error": "They weren't checked against measurements. They leave out anharmonicity, expansion, the glass transition and the configurational entropy.", "heat_capacity_j_per_g_k": {"100 K": 0.262, "150 K": 0.394, "200 K": 0.506, "250 K": 0.602, "300 K": 0.684, "400 K": 0.812, "500 K": 0.903, "600 K": 0.969}, "vibrational_entropy_at_300_k_j_per_k_and_mole_of_atoms": 14.3, "zero_point_energy_mev_per_atom": 111.0}, "vibrations": {"method": "Our sums over the same harmonic r²SCAN+rVV10 modes and Allen–Feldman diffusivities of our DFT code, with the cells pooled. A participation ratio is 1 where all atoms share a mode's energy equally.", "known_error": "They weren't checked against measurements. In four cells of various glasses, VASP's wavenumbers agreed within about 5 cm⁻¹ (root mean square). So small a cell describes the lowest band poorly, and overstates a localised mode's participation ratio.", "columns": ["per cent of the modes", "their mean diffusivity in mm²/s", "per cent of the conductivity at 300 K", "their mean participation ratio at Γ", "per cent of the infrared intensity at Γ, by the Born charges of every cell"], "by_wavenumber_per_cm": {"0 to 100": [6.3, 0.686, 21.7, 0.31, 0.2], "100 to 200": [13.6, 0.464, 30.5, 0.34, 1.5], "200 to 300": [11.6, 0.332, 17.2, 0.36, 2.7], "300 to 400": [9.2, 0.286, 10.6, 0.35, 3.2], "400 to 500": [8.4, 0.264, 7.7, 0.36, 4.0], "500 to 600": [7.5, 0.19, 4.2, 0.32, 3.9], "600 to 700": [8.4, 0.147, 2.9, 0.22, 4.5], "700 to 800": [5.7, 0.165, 1.8, 0.24, 3.6], "800 to 900": [4.1, 0.15, 0.9, 0.19, 5.2], "900 to 1000": [4.8, 0.145, 0.8, 0.16, 9.4], "1000 to 1100": [5.1, 0.169, 0.7, 0.16, 12.6], "1100 to 1200": [3.6, 0.141, 0.3, 0.12, 9.2], "1200 to 1300": [3.4, 0.173, 0.3, 0.12, 10.7], "1300 to 1400": [3.3, 0.172, 0.2, 0.1, 11.7], "1400 to 1500": [3.6, 0.241, 0.2, 0.1, 12.6], "1500 to 1600": [1.4, 0.244, 0.1, 0.07, 4.3], "2000 to 2100": [0.1, 0.042, 0.0, 0.02, 0.6]}}, "dielectric_response": {"method": "Perturbation theory in r²SCAN+rVV10 by our DFT code, on a shifted 2×2×2 mesh, with the ions' part from the harmonic modes at Γ. One soft mode can dominate that part in a cell, so these are medians over every cell.", "known_error": "These weren't themselves checked against measurements. In 356 oxide cells both constants were a median 2% above those of a method in VASP, whose static constant erred by about 25% against measured oxides. That one was 1.6 to 1.8 times too high for five of nine films with much La or Zr, and only 0.4 to 0.6 of the four highest measured constants, those of Nb₂O₅, SrTa₂O₆, LaLuO₃ and a bismuth borate.", "electronic_dielectric_constant": 2.57, "static_dielectric_constant": 6.28, "mean_born_charges_e": {"B": 2.27, "O": -1.71, "Si": 3.3, "Y": 3.65}}, "notes_on_the_results": {"caution": ["In these cells, as last relaxed in r²SCAN+rVV10 by our DFT code, boron has only two neighbours within 2 Å at 2 of 133 sites. The learned potential's fast quench often leaves such atoms, which a real glass needn't have. In r²SCAN+rVV10, cells with them typically have a harmonic mode at 1,800 to 2,100 cm⁻¹, which cells without them lack."]}, "run_times": ["r²SCAN+rVV10 relaxation, perturbation theory with a field and Allen–Feldman sums in our DFT code, 6 runs (97 to 102 atoms): 359 to 479 s each on 16 vCPUs (AMD EPYC)."]}